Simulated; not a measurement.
{"formula": "PbO", "space_group": "Pbcm", "property": "point defect", "of": {"defect": "Tl on Pb's site"}, "method": {"name": "DD-RSH-CAM supercell at one k-point, with the atoms held where r²SCAN+rVV10 left them after a search in PBEsol, and corrected for its size", "program": "VASP 6.6.1, with our DFT code for the band gap and the permittivities, and pydefect 0.10.1 for the correction", "known_error": "Four deep acceptors' levels were 0.4 to 1.2 eV deeper than measured."}, "notes": ["Charges from +1 to −1 were calculated, in a supercell of 64 atoms whose images lie 11.1 Å apart. There, at one mean-value k-point, away from Γ, VASP relaxed seven defect structures with PBEsol, and then, with r²SCAN+rVV10, the best at each charge that the defect held. A relaxation stops, often at its first step in the second functional, once it is predicted to gain under 4 meV more in the first or 8 meV in the second, and that gain is counted. One that runs out of steps may have up to 50 meV left. The size correction (after Kumagai and Oba) uses a static permittivity of 9 to over 200 by axis.", "VASP then ran DD-RSH-CAM on four of the defect's structures and on the perfect cell, with the atoms held. Those are the states that were stable in r²SCAN or might become so, and the hybrid hasn't tested any other charge. The valence-band top is the perfect cell's highest level, moved by r²SCAN's step from its k-point to the true top, and the gap of 3.4 eV is DD-RSH-CAM's by our DFT code. These values leave out spin–orbit coupling, which narrows the ground state's gap by 0.12 eV. DD-RSH-CAM's share of exact exchange falls from 100% at short range to 16% at long range, which is the inverse of the crystal's electronic permittivity, and is half way between at 0.4 Å.", "Spin–orbit coupling is left out, and could move a level in the 6p shell of Tl by half an eV or more, though hardly one in its 6s shell.", "Only the nearest neighbours are listed, so longer bonds may be left out.", "In our tests on nine oxides of Zn, Cd or main-group metals, DD-RSH-CAM's gap was always wider than the measured one, by 0.7 eV on average. So this gap may be too wide, and levels may lie nearer one edge or both than is given.", "The remaining notes are on the crystal's structure and ground state.", "The gap in r²SCAN+rVV10 is typically 20 to 30% too narrow, by our tests.", "With spin–orbit coupling a gap in r²SCAN+rVV10 is usually too narrow, so it needn't be nearer the real one than the gap without."], "caution": "Some of these results are doubtful; see the notes after them.", "structure": {"cell": {"a": 5.93, "b": 5.509, "c": 4.706}, "sites": [["Pb", "4d", 0.2298, 0.0109, 0.25], ["O", "4d", 0.1329, 0.407, 0.25]], "relaxed_in": "r²SCAN+rVV10", "starting_structure": "a measured one from the Crystallography Open Database"}, "values": {"host_band_gap_eV": 3.38, "stable_charges": [1, -1], "further_charges_may_be_stable": true, "transition_levels": [{"charges": "+1/-1", "above_valence_band_eV": 1.34, "below_conduction_band_eV": 2.04}]}, "ground_state": {"method": "r²SCAN+rVV10", "program": "our DFT code", "energy_above_hull_meV_per_atom": 0, "magnetic_order": "none"}, "notes_on_the_results": {"notes": ["As the Fermi level rises through the gap, the defect's charge goes from +1 to −1. (+1/−1) lies 1.34 eV above the valence-band top and 2.04 eV below the conduction-band bottom. It takes more than one electron at once, but there the charge 0 lies 0.08 eV higher, so near that a negative U isn't shown.", "Counting from the valence-band top, the study from r²SCAN+rVV10's energies, in HSE06's gap of 3.0 eV, has (+1/0) unsettled at 0.85 eV; (0/−1) at 0.94 eV. That puts (0/−1) 2.02 eV below HSE06's conduction-band bottom. That study's energy at a charge of 0 isn't plain r²SCAN's, whose self-interaction tends to spread a carrier. The trapped hole's energy is taken from its orbital, as calculated in the same structure without that carrier.", "At a charge of −1, it has 4 O at 2.49 to 2.63 Å, where Pb had 4 O at 2.23 to 2.46 Å. At a charge of +1, it has 4 O at 2.14 to 2.21 Å, where Pb had 4 O at 2.23 to 2.46 Å, and lies 0.4 Å off the site.", "At a charge of 0, DD-RSH-CAM leaves a force of 0.7 eV/Å, net of any in the perfect cell, on an atom of a localised state that misses being stable by 0.08 eV, so that state might gain up to some tenths of an eV by relaxing. With self-interaction taken out, the study in r²SCAN traps a hole 0.94 eV from the valence-band top, at a charge of 0. Methods can differ by half an eV or more on such a carrier, even on one structure."]}, "run_times": {"this_property": ["Our DFT code, r²SCAN DFPT permittivity and Born charges with their ground state (8 atoms, 96 k-points, further k-points of its own for the field's response): 9 s on 16 vCPUs (AMD EPYC).", "Our DFT code, RPA@r²SCAN dielectric matrix at one q-point with its ground state (8 atoms, 4 k-points, 641 empty bands, 150 eV screening cutoff): 7 s on 16 vCPUs (AMD EPYC).", "Our DFT code, DD-RSH-CAM single point (8 atoms, 64 k-points): 26 s on 16 vCPUs (AMD EPYC).", "Our DFT code, DD-RSH-CAM's screened stand-in single point with band energies (8 atoms, 64 k-points, bands at 5 k-points): 58 s on 16 vCPUs (AMD EPYC).", "Our DFT code, r²SCAN single point, 2 runs (8 atoms): 4 s (240 k-points) and 5 s (72 k-points) on 4 vCPUs (AMD EPYC 9R45).", "Our DFT code, r²SCAN single point with band energies, 5 runs (8 atoms): from 4 s (72 k-points, bands at 15 k-points) to 12 s (72 k-points, bands at 49 k-points) on 4 vCPUs, summing to 36 s.", "Our DFT code, HSE06 single point with band energies (8 atoms, 64 k-points, bands at 5 k-points): 53 s on 16 vCPUs (AMD EPYC).", "Our DFT code, r²SCAN DFPT Γ-point phonons, permittivity and Born charges with their ground state (8 atoms, 96 k-points, further k-points of its own for the field's response): 20 s on 16 vCPUs (AMD EPYC).", "Our DFT code, r²SCAN DFPT Γ-point phonons with their ground state (8 atoms, 384 k-points): 33 s on 16 vCPUs (AMD EPYC).", "pydefect, finite-size charge corrections, 15 runs: 2 to 5 s each on 4 vCPUs (AMD EPYC), summing to 54 s.", "Its runs, timed or not, include those on the perfect crystal, and the semilocal search for the defect's structures."]}}